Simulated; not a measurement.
{"formula": "CuGaO2", "space_group": "R-3m", "property": "Seebeck coefficient against doping and temperature", "of": {"carriers": "holes"}, "method": {"name": "Boltzmann equation at a constant relaxation time, on r²SCAN's bands with spin–orbit coupling", "program": "The DFT code and BoltzTraP2 26.3.1", "known_error": "In our only tests with gaps over 1 eV in r²SCAN, on three oxides and TiCoSb, whose gaps reach 2.2 eV, it fell short of all 14 measured coefficients, typically by a third."}, "notes": ["BoltzTraP2 interpolated the bands from 481 k-points that symmetry leaves distinct, and misses further points near the edges by about 1 meV.", "Each mass is that of one parabolic band with as many holes and the same conductivity or Seebeck coefficient. Those are of the holes alone, and count the undoped crystal's own among them.", "The values without an axis are for grains of all orientations side by side.", "While one sign of carrier conducts, the coefficient depends on how the relaxation time changes with energy, and not on its length. The second set of values has scattering in proportion to the density of states, which in doped crystals missed measurements by more, nearly always falling short, and sometimes had the wrong sign.", "Doping only moves the Fermi level in the static crystal's bands, which is crude at 10²¹ per cm³. Phonon drag and polarons are left out, and whether the crystal can be so doped or so heated isn't calculated.", "The remaining notes are on the crystal's structure and ground state.", "r²SCAN puts Cu's and Ag's filled d levels too high, so such a compound's gap is typically 0.8 to 1.5 eV too narrow, and can close."], "caution": "Some of these results are doubtful; see the notes after them.", "values": {"net_doping_per_cm3": [1e+18, 1e+19, 1e+20, 1e+21], "seebeck_coefficient_microvolt_per_K": {"300 K": [800, 602, 404, 206], "600 K": [854, 655, 457, 258], "900 K": [795, 678, 481, 281]}, "seebeck_coefficient_with_scattering_by_density_of_states_microvolt_per_K": {"300 K": [799, 601, 403, 210], "600 K": [877, 680, 481, 285], "900 K": [-335, 674, 516, 318]}, "seebeck_coefficient_by_axis_microvolt_per_K": {"a": {"300 K": [804, 606, 408, 210], "600 K": [859, 660, 462, 263], "900 K": [828, 683, 485, 285]}, "c": {"300 K": [780, 581, 382, 183], "600 K": [820, 621, 422, 222], "900 K": [551, 638, 442, 242]}}, "conductivity_over_relaxation_time_1e18_per_ohm_m_s": {"300 K": [0.014, 0.14, 1.4, 14], "600 K": [0.013, 0.13, 1.3, 13], "900 K": [0.014, 0.13, 1.3, 13]}, "conductivity_over_relaxation_time_by_axis_1e18_per_ohm_m_s": {"a": {"300 K": [0.018, 0.18, 1.8, 17], "600 K": [0.018, 0.18, 1.8, 18], "900 K": [0.018, 0.18, 1.8, 18]}, "c": {"300 K": [0.0065, 0.065, 0.65, 6.1], "600 K": [0.005, 0.05, 0.5, 4.7], "900 K": [0.005, 0.041, 0.41, 3.9]}}, "undoped_seebeck_coefficient_microvolt_per_K": {"900 K": -382}, "undoped_seebeck_coefficient_with_scattering_by_density_of_states_microvolt_per_K": {"900 K": -680}, "undoped_seebeck_coefficient_by_axis_microvolt_per_K": {"a": {"900 K": -234}, "c": {"900 K": -641}}, "undoped_conductivity_over_relaxation_time_1e18_per_ohm_m_s": {"900 K": 0.0072}, "undoped_conductivity_over_relaxation_time_by_axis_1e18_per_ohm_m_s": {"a": {"900 K": 0.0069}, "c": {"900 K": 0.0079}}, "undoped_carriers_of_each_sign_per_cm3": {"900 K": 1.1e+17}, "fermi_level_below_the_valence_band_top_eV": {"300 K": [-0.19, -0.13, -0.07, 0.0], "600 K": [-0.41, -0.29, -0.17, -0.05], "900 K": [-0.65, -0.47, -0.29, -0.1]}, "conductivity_mass_in_electron_masses": {"300 K": [2.0, 2.0, 2.0, 2.1], "600 K": [2.1, 2.1, 2.1, 2.1], "900 K": [2.2, 2.2, 2.2, 2.2]}, "seebeck_mass_in_electron_masses": {"300 K": [11, 11, 11, 10], "600 K": [8.1, 8.1, 8.1, 7.8], "900 K": [6.5, 6.5, 6.5, 6.3]}, "highest_power_factor_over_relaxation_time_1e10_W_per_m_K2_s": {"300 K": 58, "600 K": 88, "900 K": 100}, "doping_at_that_power_factor_per_cm3": {"300 K": 1e+21, "600 K": 1e+21, "900 K": 1e+21}, "seebeck_coefficient_at_that_power_factor_microvolt_per_K": {"300 K": 206, "600 K": 258, "900 K": 281}, "gap_of_these_bands_eV": 1.29}, "structure": {"cell": {"a": 2.966, "c": 17.148}, "sites": [["Cu", "3a", 0, 0, 0], ["Ga", "3b", 0, 0, 0.5], ["O", "6c", 0, 0, 0.1079]], "relaxed_in": "r²SCAN", "starting_structure": "a calculated one from the Materials Project"}, "ground_state": {"method": "r²SCAN", "program": "dft", "energy_above_hull_meV_per_atom": 0, "magnetic_order": "none"}, "notes_on_the_results": {"notes": ["The undoped crystal's own electrons and holes change the coefficient by 10 μV/K or more up to 10¹⁸ per cm³ at 900 K, and the second set's often at heavier doping and lower temperature too. Those values hang on the gap, and on giving electrons and holes the same relaxation time. r²SCAN usually makes a gap too narrow. HSE06 gives these bands a gap of 2.43 eV.", "The bands have a gap of 1.29 eV, against a gap of 1.30 eV without spin–orbit coupling.", "Within 0.3 eV of their top, the valence bands have maxima at the zone-boundary point k = (0, 0.5, 1) (one valley). Here k is in the reciprocal axes of the conventional cell. Valleys with a barrier of under 15 meV between them count as one.", "The undoped values hang on the gap, and the coefficient above all on the assumption that electrons and holes have the same relaxation time. At 900 K the coefficient can be tens of μV/K off, since the sums count no state over 18 kT from the Fermi level. At 300 and 600 K the gap is too wide for the sums to give them.", "The highest power factor is sought among the dopings of 10¹⁷ to 10²¹ per cm³ that give the coefficient the carriers' own sign, and leave the Fermi level within 0.5 eV of the gap. At 300, 600 and 900 K it is still rising at one of those limits."]}, "run_times": {"this_property": ["r²SCAN+SOC single point with band energies, 2 runs (4 atoms, 256 k-points): 12 s (bands at 93 k-points) and 15 s (bands at 132 k-points) on 4 vCPUs (AMD EPYC).", "r²SCAN+SOC single point with band energies (4 atoms, 256 k-points, bands at 296 k-points): 14 s on 16 vCPUs (Intel Xeon).", "BoltzTraP2, band interpolation and Boltzmann transport (4 atoms, 4 bands, 481 irreducible k-points): 14 s on 4 vCPUs (AMD EPYC).", "BoltzTraP2, band interpolation and search for valleys (4 atoms, 4 bands, 481 irreducible k-points): 10 s on 4 vCPUs (AMD EPYC).", "Together these used 7.1 vCPU-minutes."]}}